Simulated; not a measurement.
{"formula": "BaCuAs", "space_group": "P6_3/mmc", "property": "Bader charges", "method": {"name": "r²SCAN+rVV10, with Bader's analysis of the density", "program": "our DFT code", "known_error": "In our tests on over 100 crystals, our DFT code's and VASP's mean charges of an element differed by 0.01 e in the median, and by about 0.3 e at most, in perchlorates, where our DFT code's match a calculation with all the electrons."}, "notes": ["A Bader charge is not an oxidation state: in a salt it's usually smaller, and in an alloy it also counts how the atoms share the space.", "Our own script averages the atoms' charges, and gives any maximum of the density on a bond between two like atoms of a non-metal or metalloid to those atoms.", "Electrons between the atoms, as in an electride, count as an atom's unless the density has a maximum there."], "structure": {"cell": {"a": 4.315, "c": 9.191}, "sites": [["Ba", "2a", 0, 0, 0], ["Cu", "2c", "1/3", "2/3", 0.25], ["As", "2d", "1/3", "2/3", 0.75]], "relaxed_in": "r²SCAN+rVV10", "starting_structure": "a calculated one from the Materials Project"}, "values": {"mean_charges_e": {"Ba": 1.29, "Cu": -0.08, "As": -1.22}, "mean_basin_volumes_Å3": {"Ba": 26.4, "Cu": 18.2, "As": 29.5}}, "ground_state": {"method": "r²SCAN+rVV10", "program": "our DFT code", "energy_above_hull_meV_per_atom": 0, "magnetic_order": "none"}, "run_times": {"this_property": ["Our DFT code, r²SCAN+rVV10 single point with Bader charges (6 atoms, 864 k-points): 36 s on 4 vCPUs (AMD EPYC)."]}}